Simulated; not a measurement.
{"formula": "C12H24CaCl2N6O7", "space_group": "C2", "property": "Raman spectrum", "method": {"name": "harmonic modes at Γ, from force constants by displacements in r²SCAN+rVV10, and Born charges and Raman tensors by perturbation theory in r²SCAN, with Placzek's formula for a powder's areas at 532 nm and 300 K, off resonance", "program": "The DFT code, with our own scripts for the modes, their symmetries and their areas", "known_error": "In our tests on 40 insulators, half of 110 measured Raman lines were met within 1.4%, and nine in ten within 7%; the line of largest area was the one that is measured strongest in 8 of 10 crystals (whose spectra we took from memory), and no efficiency was set against a measured one."}, "notes": ["Strongest means of largest area. Widths aren't calculated, and a narrow line may stand taller.", "Only a few kinds of bond are examined in naming a mode's motion, so it may also stretch others.", "Polar modes are given at their transverse frequencies, with only the Raman area that is scattered within about 15 cm⁻¹ of those. Their longitudinal and oblique waves scatter at other frequencies, and are left out of the lines, the total and the shares.", "Stability away from Γ wasn't calculated.", "The remaining notes are on the crystal's structure and ground state.", "The gap in r²SCAN+rVV10 is typically 20 to 30% too narrow, by our tests."], "caution": "Some of these results are doubtful; see the notes after them.", "values": {"lines_allowed_by_symmetry": 153, "strongest_line_cm-1": 3486, "strongest_line_percent_of_area": 6, "strongest_line_efficiency_1e-9_per_cm_per_sr": 42, "total_efficiency_1e-9_per_cm_per_sr": 650, "lines": [{"frequency_cm-1": 22, "symmetry": "B", "area_percent_of_strongest": null, "kinetic_energy_and_motion": "O 45%, C 25%"}, {"frequency_cm-1": 55, "symmetry": "A", "area_percent_of_strongest": 24, "kinetic_energy_and_motion": "C 29%, N 26%, O 22%"}, {"frequency_cm-1": 55, "symmetry": "B", "area_percent_of_strongest": 45, "kinetic_energy_and_motion": "O 45%, C 19%"}, {"frequency_cm-1": 62, "symmetry": "B", "area_percent_of_strongest": 5, "kinetic_energy_and_motion": "N 37%, C 31%"}, {"frequency_cm-1": 69, "symmetry": "B", "area_percent_of_strongest": 13, "kinetic_energy_and_motion": "C 32%, O 23%, Cl 19%"}, {"frequency_cm-1": 69, "symmetry": "A", "area_percent_of_strongest": 37, "kinetic_energy_and_motion": "N 36%, C 34%"}, {"frequency_cm-1": 72, "symmetry": "B", "area_percent_of_strongest": 4, "kinetic_energy_and_motion": "Cl 44%, O 27%"}, {"frequency_cm-1": 76, "symmetry": "A", "area_percent_of_strongest": 10, "kinetic_energy_and_motion": "Cl 40%, O 24%, C 17%"}, {"frequency_cm-1": 78, "symmetry": "A", "area_percent_of_strongest": 18, "kinetic_energy_and_motion": "O 34%, C 26%, Cl 19%; shifts C₆H₉O₂N₃ groups"}, {"frequency_cm-1": 84, "symmetry": "B", "area_percent_of_strongest": 13, "kinetic_energy_and_motion": "Cl 35%, C 23%, O 21%"}, {"frequency_cm-1": 88, "symmetry": "A", "area_percent_of_strongest": 22, "kinetic_energy_and_motion": "Cl 58%, O 16%"}, {"frequency_cm-1": 93, "symmetry": "A", "area_percent_of_strongest": 18, "kinetic_energy_and_motion": "C 41%, N 19%, O 17%; bends C₆H₉O₂N₃ groups"}, {"frequency_cm-1": 102, "symmetry": "B", "area_percent_of_strongest": 16, "kinetic_energy_and_motion": "O 33%, C 23%, N 22%"}, {"frequency_cm-1": 107, "symmetry": "A", "area_percent_of_strongest": 10, "kinetic_energy_and_motion": "O 50%, C 19%"}, {"frequency_cm-1": 114, "symmetry": "B", "area_percent_of_strongest": 7, "kinetic_energy_and_motion": "O 53%, Cl 27%"}, {"frequency_cm-1": 126, "symmetry": "A", "area_percent_of_strongest": 46, "kinetic_energy_and_motion": "C 27%, O 23%, N 23%"}, {"frequency_cm-1": 130, "symmetry": "A", "area_percent_of_strongest": 51, "kinetic_energy_and_motion": "O 37%, N 19%, C 16%"}, {"frequency_cm-1": 132, "symmetry": "B", "area_percent_of_strongest": 10, "kinetic_energy_and_motion": "C 31%, N 28%; bends C₆H₉O₂N₃ groups"}, {"frequency_cm-1": 135, "symmetry": "B", "area_percent_of_strongest": 7, "kinetic_energy_and_motion": "O 55%, C 17%"}, {"frequency_cm-1": 143, "symmetry": "A", "area_percent_of_strongest": 15, "kinetic_energy_and_motion": "O 35%, C 24%, N 22%"}, {"frequency_cm-1": 144, "symmetry": "B", "area_percent_of_strongest": 8, "kinetic_energy_and_motion": "O 58%, N 16%"}, {"frequency_cm-1": 146, "symmetry": "A", "area_percent_of_strongest": 26, "kinetic_energy_and_motion": "Cl 41%, O 23%, C 22%"}, {"frequency_cm-1": 151, "symmetry": "B", "area_percent_of_strongest": 3, "kinetic_energy_and_motion": "O 49%, Cl 22%"}, {"frequency_cm-1": 170, "symmetry": "A", "area_percent_of_strongest": 29, "kinetic_energy_and_motion": "O 43%, C 23%"}, {"frequency_cm-1": 173, "symmetry": "B", "area_percent_of_strongest": 5, "kinetic_energy_and_motion": "O 42%, C 18%, Ca 16%"}, {"frequency_cm-1": 180, "symmetry": "B", "area_percent_of_strongest": 2, "kinetic_energy_and_motion": "O 44%, Cl 34%"}, {"frequency_cm-1": 180, "symmetry": "A", "area_percent_of_strongest": 5, "kinetic_energy_and_motion": "O 57%; shifts H₂O groups"}, {"frequency_cm-1": 198, "symmetry": "B", "area_percent_of_strongest": 10, "kinetic_energy_and_motion": "O 57%, C 18%; bends C₆H₉O₂N₃ groups"}, {"frequency_cm-1": 203, "symmetry": "B", "area_percent_of_strongest": 2, "kinetic_energy_and_motion": "N 37%, C 21%, H 19%; bends C₆H₉O₂N₃ groups"}, {"frequency_cm-1": 205, "symmetry": "A", "area_percent_of_strongest": 8, "kinetic_energy_and_motion": "N 34%, O 23%, C 21%"}, {"frequency_cm-1": 225, "symmetry": "A", "area_percent_of_strongest": 3, "kinetic_energy_and_motion": "O 60%, Cl 29%; shifts H₂O groups"}, {"frequency_cm-1": 226, "symmetry": "B", "area_percent_of_strongest": 6, "kinetic_energy_and_motion": "O 58%, Cl 30%; shifts H₂O groups"}, {"frequency_cm-1": 240, "symmetry": "A", "area_percent_of_strongest": 2, "kinetic_energy_and_motion": "O 34%, Ca 21%, N 20%; bends C₆H₉O₂N₃ groups"}, {"frequency_cm-1": 283, "symmetry": "A", "area_percent_of_strongest": 6, "kinetic_energy_and_motion": "O 83%; shifts H₂O groups"}, {"frequency_cm-1": 288, "symmetry": "A", "area_percent_of_strongest": 6, "kinetic_energy_and_motion": "O 58%, Ca 21%"}, {"frequency_cm-1": 291, "symmetry": "B", "area_percent_of_strongest": 2, "kinetic_energy_and_motion": "Ca 34%, O 27%, N 18%"}, {"frequency_cm-1": 303, "symmetry": "A", "area_percent_of_strongest": 13, "kinetic_energy_and_motion": "C 45%, N 31%, H 22%; bends C₆H₉O₂N₃ groups"}, {"frequency_cm-1": 305, "symmetry": "B", "area_percent_of_strongest": 4, "kinetic_energy_and_motion": "C 45%, N 33%, H 21%; bends C₆H₉O₂N₃ groups"}, {"frequency_cm-1": 343, "symmetry": "B", "area_percent_of_strongest": "<1", "kinetic_energy_and_motion": "O 42%, Ca 34%"}, {"frequency_cm-1": 345, "symmetry": "A", "area_percent_of_strongest": 3, "kinetic_energy_and_motion": "C 29%, H 24%, O 23%; bends C₆H₉O₂N₃ groups"}, {"frequency_cm-1": 347, "symmetry": "B", "area_percent_of_strongest": "<1", "kinetic_energy_and_motion": "C 26%, H 22%, O 19%; bends C₆H₉O₂N₃ groups"}, {"frequency_cm-1": 374, "symmetry": "B", "area_percent_of_strongest": 2, "kinetic_energy_and_motion": "H 55%, O 20%"}, {"frequency_cm-1": 382, "symmetry": "A", "area_percent_of_strongest": 10, "kinetic_energy_and_motion": "H 30%, O 25%, C 22%; bends C₆H₉O₂N₃ groups"}, {"frequency_cm-1": 391, "symmetry": "B", "area_percent_of_strongest": 4, "kinetic_energy_and_motion": "H 63%, O 18%; turns H₂O groups"}, {"frequency_cm-1": 421, "symmetry": "B", "area_percent_of_strongest": "<1", "kinetic_energy_and_motion": "C 43%, H 24%, O 18%; bends C₆H₉O₂N₃ groups"}, {"frequency_cm-1": 425, "symmetry": "A", "area_percent_of_strongest": 7, "kinetic_energy_and_motion": "C 45%, H 23%, O 17%; bends C₆H₉O₂N₃ groups"}, {"frequency_cm-1": 454, "symmetry": "B", "area_percent_of_strongest": "<1", "kinetic_energy_and_motion": "H 86%; bends C₆H₉O₂N₃ groups"}, {"frequency_cm-1": 462, "symmetry": "A", "area_percent_of_strongest": 5, "kinetic_energy_and_motion": "H 84%; bends C₆H₉O₂N₃ groups"}, {"frequency_cm-1": 486, "symmetry": "A", "area_percent_of_strongest": 1, "kinetic_energy_and_motion": "H 94%; turns H₂O groups"}, {"frequency_cm-1": 488, "symmetry": "B", "area_percent_of_strongest": "<1", "kinetic_energy_and_motion": "H 94%; turns H₂O groups"}, {"frequency_cm-1": 502, "symmetry": "A", "area_percent_of_strongest": 2, "kinetic_energy_and_motion": "H 93%; turns H₂O groups"}, {"frequency_cm-1": 513, "symmetry": "B", "area_percent_of_strongest": "<1", "kinetic_energy_and_motion": "H 91%; turns H₂O groups"}, {"frequency_cm-1": 548, "symmetry": "B", "area_percent_of_strongest": "<1", "kinetic_energy_and_motion": "O 31%, N 27%, C 24%; bends C₆H₉O₂N₃ groups"}, {"frequency_cm-1": 551, "symmetry": "A", "area_percent_of_strongest": 4, "kinetic_energy_and_motion": "O 32%, N 26%, C 24%; bends C₆H₉O₂N₃ groups"}, {"frequency_cm-1": 619, "symmetry": "A", "area_percent_of_strongest": 3, "kinetic_energy_and_motion": "H 79%; turns H₂O groups"}, {"frequency_cm-1": 623, "symmetry": "B", "area_percent_of_strongest": 2, "kinetic_energy_and_motion": "H 64%, N 19%, C 16%"}, {"frequency_cm-1": 625, "symmetry": "B", "area_percent_of_strongest": "<1", "kinetic_energy_and_motion": "H 60%, N 21%, C 17%"}, {"frequency_cm-1": 632, "symmetry": "A", "area_percent_of_strongest": 2, "kinetic_energy_and_motion": "H 50%, C 25%, N 24%; bends C₆H₉O₂N₃ groups"}, {"frequency_cm-1": 647, "symmetry": "B", "area_percent_of_strongest": 2, "kinetic_energy_and_motion": "H 89%; turns H₂O groups"}, {"frequency_cm-1": 651, "symmetry": "A", "area_percent_of_strongest": 3, "kinetic_energy_and_motion": "H 85%; turns H₂O groups"}, {"frequency_cm-1": 666, "symmetry": "B", "area_percent_of_strongest": 2, "kinetic_energy_and_motion": "C 54%, N 22%, H 21%; bends C₆H₉O₂N₃ groups"}, {"frequency_cm-1": 669, "symmetry": "A", "area_percent_of_strongest": 11, "kinetic_energy_and_motion": "C 59%, N 23%; bends C₆H₉O₂N₃ groups"}, {"frequency_cm-1": 681, "symmetry": "B", "area_percent_of_strongest": 1, "kinetic_energy_and_motion": "C 44%, O 37%; bends C₆H₉O₂N₃ groups"}, {"frequency_cm-1": 682, "symmetry": "A", "area_percent_of_strongest": 1, "kinetic_energy_and_motion": "C 44%, O 36%, H 16%; bends C₆H₉O₂N₃ groups"}, {"frequency_cm-1": 723, "symmetry": "A", "area_percent_of_strongest": 1, "kinetic_energy_and_motion": "C 64%, H 17%; bends C₆H₉O₂N₃ groups"}, {"frequency_cm-1": 725, "symmetry": "B", "area_percent_of_strongest": 6, "kinetic_energy_and_motion": "C 65%, H 23%; bends C₆H₉O₂N₃ groups"}, {"frequency_cm-1": 746, "symmetry": "B", "area_percent_of_strongest": "<1", "kinetic_energy_and_motion": "H 70%, C 19%; bends C₆H₉O₂N₃ groups"}, {"frequency_cm-1": 752, "symmetry": "A", "area_percent_of_strongest": 1, "kinetic_energy_and_motion": "H 88%; bends C₆H₉O₂N₃ groups"}, {"frequency_cm-1": 802, "symmetry": "A", "area_percent_of_strongest": 6, "kinetic_energy_and_motion": "H 76%, C 23%; bends C₆H₉O₂N₃ groups"}, {"frequency_cm-1": 804, "symmetry": "B", "area_percent_of_strongest": "<1", "kinetic_energy_and_motion": "H 75%, C 24%; bends C₆H₉O₂N₃ groups"}, {"frequency_cm-1": 820, "symmetry": "B", "area_percent_of_strongest": "<1", "kinetic_energy_and_motion": "C 63%, O 20%; bends C₆H₉O₂N₃ groups"}, {"frequency_cm-1": 821, "symmetry": "A", "area_percent_of_strongest": 3, "kinetic_energy_and_motion": "C 65%, O 20%; bends C₆H₉O₂N₃ groups"}, {"frequency_cm-1": 836, "symmetry": "A", "area_percent_of_strongest": 2, "kinetic_energy_and_motion": "H 70%, C 25%; bends C₆H₉O₂N₃ groups"}, {"frequency_cm-1": 844, "symmetry": "B", "area_percent_of_strongest": 1, "kinetic_energy_and_motion": "H 74%, C 20%; bends C₆H₉O₂N₃ groups"}, {"frequency_cm-1": 866, "symmetry": "A", "area_percent_of_strongest": 6, "kinetic_energy_and_motion": "C 43%, H 34%, N 17%; bends C₆H₉O₂N₃ groups"}, {"frequency_cm-1": 868, "symmetry": "B", "area_percent_of_strongest": "<1", "kinetic_energy_and_motion": "C 45%, H 34%, N 17%; bends C₆H₉O₂N₃ groups"}, {"frequency_cm-1": 927, "symmetry": "A", "area_percent_of_strongest": 9, "kinetic_energy_and_motion": "C 42%, H 32%, O 24%; bends C₆H₉O₂N₃ groups"}, {"frequency_cm-1": 929, "symmetry": "B", "area_percent_of_strongest": "<1", "kinetic_energy_and_motion": "C 43%, H 29%, O 26%"}, {"frequency_cm-1": 949, "symmetry": "B", "area_percent_of_strongest": 7, "kinetic_energy_and_motion": "H 45%, C 38%, N 16%; bends C₆H₉O₂N₃ groups"}, {"frequency_cm-1": 950, "symmetry": "A", "area_percent_of_strongest": 3, "kinetic_energy_and_motion": "N 48%, C 34%, H 18%; bends C₆H₉O₂N₃ groups"}, {"frequency_cm-1": 953, "symmetry": "B", "area_percent_of_strongest": "<1", "kinetic_energy_and_motion": "N 42%, C 35%, H 22%; bends C₆H₉O₂N₃ groups"}, {"frequency_cm-1": 956, "symmetry": "A", "area_percent_of_strongest": 7, "kinetic_energy_and_motion": "H 45%, C 40%; bends C₆H₉O₂N₃ groups"}, {"frequency_cm-1": 1011, "symmetry": "B", "area_percent_of_strongest": "<1", "kinetic_energy_and_motion": "N 46%, C 30%, H 24%"}, {"frequency_cm-1": 1012, "symmetry": "A", "area_percent_of_strongest": 11, "kinetic_energy_and_motion": "N 44%, C 30%, H 25%"}, {"frequency_cm-1": 1089, "symmetry": "A", "area_percent_of_strongest": 5, "kinetic_energy_and_motion": "H 72%, C 19%; bends C₆H₉O₂N₃ groups"}, {"frequency_cm-1": 1092, "symmetry": "B", "area_percent_of_strongest": "<1", "kinetic_energy_and_motion": "H 69%, C 23%; bends C₆H₉O₂N₃ groups"}, {"frequency_cm-1": 1096, "symmetry": "A", "area_percent_of_strongest": 6, "kinetic_energy_and_motion": "C 50%, H 35%"}, {"frequency_cm-1": 1097, "symmetry": "B", "area_percent_of_strongest": 4, "kinetic_energy_and_motion": "C 49%, H 33%"}, {"frequency_cm-1": 1107, "symmetry": "B", "area_percent_of_strongest": 3, "kinetic_energy_and_motion": "H 54%, C 36%; bends C₆H₉O₂N₃ groups"}, {"frequency_cm-1": 1108, "symmetry": "A", "area_percent_of_strongest": 5, "kinetic_energy_and_motion": "H 48%, C 41%; bends C₆H₉O₂N₃ groups"}, {"frequency_cm-1": 1134, "symmetry": "B", "area_percent_of_strongest": 2, "kinetic_energy_and_motion": "H 64%, C 24%; bends C₆H₉O₂N₃ groups"}, {"frequency_cm-1": 1136, "symmetry": "A", "area_percent_of_strongest": 5, "kinetic_energy_and_motion": "H 65%, C 23%; bends C₆H₉O₂N₃ groups"}, {"frequency_cm-1": 1161, "symmetry": "B", "area_percent_of_strongest": 5, "kinetic_energy_and_motion": "H 58%, N 22%, C 20%; bends C₆H₉O₂N₃ groups"}, {"frequency_cm-1": 1163, "symmetry": "A", "area_percent_of_strongest": 22, "kinetic_energy_and_motion": "H 56%, N 23%, C 21%; bends C₆H₉O₂N₃ groups"}, {"frequency_cm-1": 1220, "symmetry": "B", "area_percent_of_strongest": 2, "kinetic_energy_and_motion": "H 63%, C 31%; bends C₆H₉O₂N₃ groups"}, {"frequency_cm-1": 1223, "symmetry": "A", "area_percent_of_strongest": 10, "kinetic_energy_and_motion": "H 61%, C 32%; bends C₆H₉O₂N₃ groups"}, {"frequency_cm-1": 1254, "symmetry": "A", "area_percent_of_strongest": 5, "kinetic_energy_and_motion": "H 59%, C 28%; bends C₆H₉O₂N₃ groups"}, {"frequency_cm-1": 1256, "symmetry": "B", "area_percent_of_strongest": 7, "kinetic_energy_and_motion": "H 57%, C 30%; bends C₆H₉O₂N₃ groups"}, {"frequency_cm-1": 1280, "symmetry": "A", "area_percent_of_strongest": 1, "kinetic_energy_and_motion": "H 63%, C 28%; bends C₆H₉O₂N₃ groups"}, {"frequency_cm-1": 1281, "symmetry": "B", "area_percent_of_strongest": "<1", "kinetic_energy_and_motion": "H 50%, C 36%; bends C₆H₉O₂N₃ groups"}, {"frequency_cm-1": 1304, "symmetry": "A", "area_percent_of_strongest": 46, "kinetic_energy_and_motion": "H 43%, C 38%, N 18%"}, {"frequency_cm-1": 1313, "symmetry": "B", "area_percent_of_strongest": 2, "kinetic_energy_and_motion": "H 56%, C 28%, N 15%; bends C₆H₉O₂N₃ groups"}, {"frequency_cm-1": 1336, "symmetry": "B", "area_percent_of_strongest": 4, "kinetic_energy_and_motion": "C 53%, H 27%, N 20%"}, {"frequency_cm-1": 1337, "symmetry": "A", "area_percent_of_strongest": 22, "kinetic_energy_and_motion": "C 51%, H 25%, N 24%; stretches C–N antisymmetrically"}, {"frequency_cm-1": 1358, "symmetry": "B", "area_percent_of_strongest": 3, "kinetic_energy_and_motion": "H 54%, C 34%; bends C₆H₉O₂N₃ groups"}, {"frequency_cm-1": 1362, "symmetry": "A", "area_percent_of_strongest": 27, "kinetic_energy_and_motion": "H 61%, C 27%; bends C₆H₉O₂N₃ groups"}, {"frequency_cm-1": 1373, "symmetry": "B", "area_percent_of_strongest": 2, "kinetic_energy_and_motion": "H 58%, C 32%; bends C₆H₉O₂N₃ groups"}, {"frequency_cm-1": 1374, "symmetry": "A", "area_percent_of_strongest": 10, "kinetic_energy_and_motion": "H 61%, C 34%; bends C₆H₉O₂N₃ groups"}, {"frequency_cm-1": 1428, "symmetry": "B", "area_percent_of_strongest": 2, "kinetic_energy_and_motion": "C 54%, O 30%; stretches C–O symmetrically"}, {"frequency_cm-1": 1433, "symmetry": "A", "area_percent_of_strongest": 8, "kinetic_energy_and_motion": "C 43%, H 31%, O 25%; stretches C–O symmetrically"}, {"frequency_cm-1": 1441, "symmetry": "A", "area_percent_of_strongest": 6, "kinetic_energy_and_motion": "H 66%, C 23%; bends C₆H₉O₂N₃ groups"}, {"frequency_cm-1": 1451, "symmetry": "B", "area_percent_of_strongest": 2, "kinetic_energy_and_motion": "H 88%; bends C₆H₉O₂N₃ groups"}, {"frequency_cm-1": 1463, "symmetry": "B", "area_percent_of_strongest": 10, "kinetic_energy_and_motion": "N 36%, H 33%, C 31%"}, {"frequency_cm-1": 1464, "symmetry": "A", "area_percent_of_strongest": 22, "kinetic_energy_and_motion": "N 37%, H 32%, C 32%; stretches C–N antisymmetrically"}, {"frequency_cm-1": 1514, "symmetry": "A", "area_percent_of_strongest": 8, "kinetic_energy_and_motion": "C 54%, H 26%, N 20%; stretches C–N"}, {"frequency_cm-1": 1515, "symmetry": "B", "area_percent_of_strongest": 2, "kinetic_energy_and_motion": "C 54%, H 26%, N 20%; stretches C–N"}, {"frequency_cm-1": 1549, "symmetry": "B", "area_percent_of_strongest": "<1", "kinetic_energy_and_motion": "H 81%; bends C₆H₉O₂N₃ groups"}, {"frequency_cm-1": 1554, "symmetry": "A", "area_percent_of_strongest": 5, "kinetic_energy_and_motion": "H 82%; bends C₆H₉O₂N₃ groups"}, {"frequency_cm-1": 1587, "symmetry": "A", "area_percent_of_strongest": 27, "kinetic_energy_and_motion": "C 76%, H 18%; stretches C–C antisymmetrically"}, {"frequency_cm-1": 1589, "symmetry": "B", "area_percent_of_strongest": 3, "kinetic_energy_and_motion": "C 79%; stretches C–C antisymmetrically"}, {"frequency_cm-1": 1608, "symmetry": "A", "area_percent_of_strongest": 1, "kinetic_energy_and_motion": "H 86%; bends H₂O groups"}, {"frequency_cm-1": 1613, "symmetry": "B", "area_percent_of_strongest": 3, "kinetic_energy_and_motion": "C 42%, H 40%, O 17%; stretches C–O antisymmetrically"}, {"frequency_cm-1": 1626, "symmetry": "A", "area_percent_of_strongest": 1, "kinetic_energy_and_motion": "C 53%, H 25%, O 21%; stretches C–O antisymmetrically"}, {"frequency_cm-1": 1634, "symmetry": "B", "area_percent_of_strongest": 1, "kinetic_energy_and_motion": "H 92%"}, {"frequency_cm-1": 1639, "symmetry": "A", "area_percent_of_strongest": 1, "kinetic_energy_and_motion": "H 94%; bends H₂O groups"}, {"frequency_cm-1": 1644, "symmetry": "B", "area_percent_of_strongest": 1, "kinetic_energy_and_motion": "H 68%, C 21%"}, {"frequency_cm-1": 1662, "symmetry": "A", "area_percent_of_strongest": 2, "kinetic_energy_and_motion": "H 79%"}, {"frequency_cm-1": 1670, "symmetry": "B", "area_percent_of_strongest": 2, "kinetic_energy_and_motion": "H 88%; bends C₆H₉O₂N₃ groups"}, {"frequency_cm-1": 1686, "symmetry": "A", "area_percent_of_strongest": 1, "kinetic_energy_and_motion": "H 94%; bends C₆H₉O₂N₃ groups"}, {"frequency_cm-1": 2658, "symmetry": "B", "area_percent_of_strongest": 39, "kinetic_energy_and_motion": "H 92%; stretches N–H"}, {"frequency_cm-1": 2662, "symmetry": "A", "area_percent_of_strongest": 36, "kinetic_energy_and_motion": "H 92%; stretches N–H"}, {"frequency_cm-1": 3037, "symmetry": "A", "area_percent_of_strongest": 60, "kinetic_energy_and_motion": "H 94%; stretches C–H symmetrically"}, {"frequency_cm-1": 3038, "symmetry": "B", "area_percent_of_strongest": 2, "kinetic_energy_and_motion": "H 94%; stretches C–H symmetrically"}, {"frequency_cm-1": 3068, "symmetry": "A", "area_percent_of_strongest": 28, "kinetic_energy_and_motion": "H 92%; stretches C–H"}, {"frequency_cm-1": 3068, "symmetry": "B", "area_percent_of_strongest": 9, "kinetic_energy_and_motion": "H 92%; stretches C–H"}, {"frequency_cm-1": 3101, "symmetry": "A", "area_percent_of_strongest": 3, "kinetic_energy_and_motion": "H 91%; stretches C–H antisymmetrically"}, {"frequency_cm-1": 3104, "symmetry": "B", "area_percent_of_strongest": 12, "kinetic_energy_and_motion": "H 91%; stretches C–H antisymmetrically"}, {"frequency_cm-1": 3236, "symmetry": "A", "area_percent_of_strongest": 15, "kinetic_energy_and_motion": "H 91%; stretches C–H"}, {"frequency_cm-1": 3237, "symmetry": "B", "area_percent_of_strongest": 7, "kinetic_energy_and_motion": "H 91%; stretches C–H"}, {"frequency_cm-1": 3249, "symmetry": "A", "area_percent_of_strongest": 58, "kinetic_energy_and_motion": "H 94%; stretches N–H"}, {"frequency_cm-1": 3253, "symmetry": "B", "area_percent_of_strongest": 3, "kinetic_energy_and_motion": "H 94%; stretches N–H"}, {"frequency_cm-1": 3268, "symmetry": "B", "area_percent_of_strongest": 12, "kinetic_energy_and_motion": "H 91%; stretches C–H"}, {"frequency_cm-1": 3268, "symmetry": "A", "area_percent_of_strongest": 19, "kinetic_energy_and_motion": "H 91%; stretches C–H"}, {"frequency_cm-1": 3409, "symmetry": "A", "area_percent_of_strongest": 26, "kinetic_energy_and_motion": "H 93%; stretches N–H"}, {"frequency_cm-1": 3411, "symmetry": "B", "area_percent_of_strongest": "<1", "kinetic_energy_and_motion": "H 93%; stretches N–H"}, {"frequency_cm-1": 3441, "symmetry": "B", "area_percent_of_strongest": 36, "kinetic_energy_and_motion": "H 94%; stretches O–H"}, {"frequency_cm-1": 3444, "symmetry": "A", "area_percent_of_strongest": 27, "kinetic_energy_and_motion": "H 94%; stretches O–H"}, {"frequency_cm-1": 3486, "symmetry": "A", "area_percent_of_strongest": 100, "kinetic_energy_and_motion": "H 92%; stretches N–H"}, {"frequency_cm-1": 3487, "symmetry": "B", "area_percent_of_strongest": 3, "kinetic_energy_and_motion": "H 92%; stretches N–H"}, {"frequency_cm-1": 3544, "symmetry": "B", "area_percent_of_strongest": 22, "kinetic_energy_and_motion": "H 94%; stretches O–H"}, {"frequency_cm-1": 3546, "symmetry": "A", "area_percent_of_strongest": 23, "kinetic_energy_and_motion": "H 94%; stretches O–H"}, {"frequency_cm-1": 3607, "symmetry": "A", "area_percent_of_strongest": 39, "kinetic_energy_and_motion": "H 96%; stretches O–H symmetrically"}, {"frequency_cm-1": 3687, "symmetry": "B", "area_percent_of_strongest": 16, "kinetic_energy_and_motion": "H 92%; stretches O–H antisymmetrically"}], "optical_modes_by_where_symmetry_allows_them": {"Raman and infrared": "76A + 77B"}, "mean_electronic_permittivity": 2.55}, "structure": {"cell": {"a": 20.561, "b": 5.013, "c": 10.651, "beta": 115.81}, "sites": [["Ca", "2a", 0, 0.0121, 0], ["C", "4c", 0.0766, 0.517, 0.9199], ["C", "4c", 0.1001, 0.3854, 0.8168], ["C", "4c", 0.1806, 0.3201, 0.8939], ["C", "4c", 0.2122, 0.1959, 0.8061], ["C", "4c", 0.2255, 0.9084, 0.6684], ["C", "4c", 0.2278, 0.7715, 0.21], ["O", "2b", 0, 0.9851, 0.5], ["O", "4c", 0.064, 0.763, 0.9063], ["O", "4c", 0.0743, 0.3689, 0.0126], ["O", "4c", 0.0872, 0.9511, 0.2351], ["N", "4c", 0.0858, 0.5665, 0.6979], ["N", "4c", 0.1836, 0.9678, 0.7298], ["N", "4c", 0.2205, 0.5866, 0.2977], ["H", "4c", 0.0324, 0.1024, 0.4816], ["H", "4c", 0.0339, 0.6364, 0.6564], ["H", "4c", 0.0692, 0.2021, 0.7764], ["H", "4c", 0.0779, 0.8033, 0.2846], ["H", "4c", 0.0941, 0.1069, 0.2951], ["H", "4c", 0.0928, 0.4735, 0.6183], ["H", "4c", 0.1208, 0.7352, 0.7238], ["H", "4c", 0.1793, 0.5769, 0.3261], ["H", "4c", 0.1856, 0.1873, 0.9791], ["H", "4c", 0.1898, 0.9322, 0.1671], ["H", "4c", 0.2101, 0.5024, 0.9412], ["H", "4c", 0.2182, 0.7405, 0.6002], ["Cl", "4c", 0.0919, 0.4408, 0.4113]], "relaxed_in": "r²SCAN+rVV10", "starting_structure": "a measured one from the Crystallography Open Database"}, "ground_state": {"method": "r²SCAN+rVV10", "program": "dft", "energy_above_hull_meV_per_atom": 126, "magnetic_order": "none"}, "notes_on_the_results": {"notes": ["Its lines under 50 cm⁻¹ aren't counted among the strongest, in the shares or in the efficiencies. They lie close to the laser's own line, and their areas go nearly as the inverse square of an unsure frequency. As calculated, and in percent of the strongest line above 50 cm⁻¹, the area is 106 at 22 cm⁻¹.", "In the vibration at 3486 cm⁻¹, with the largest move of an atom taken as 0.1 Å, the first-order changes of length include −0.01 to +0.02 Å for O–H (0.97 to 0.98 Å long) and 0.00 to +0.11 Å for N–H (1.02 to 1.07 Å long, and changing most at 1.02).", "For the three strongest lines above 50 cm⁻¹, the sites with at least 15% of the kinetic energy are: H8 (88%) in the A line at 3486 cm⁻¹; H9 (76%) and H11 (18%) in the A line at 3037 cm⁻¹; H6 (92%) in the A line at 3249 cm⁻¹. An element's sites are numbered in the structure's order.", "The polar mode at 22 cm⁻¹ is so soft that a small error in the forces would move it far."]}, "run_times": {"this_property": ["r²SCAN+rVV10 finite-difference Γ-point phonons with their ground state (52 atoms, 24 k-points): 25 min on 16 vCPUs (Intel Xeon).", "r²SCAN DFPT permittivity and Born charges with their ground state (52 atoms, 24 k-points, further k-points of its own for the field's response): 36 s on 16 vCPUs (Intel Xeon).", "r²SCAN DFPT Raman tensors and χ⁽²⁾ with their ground state (52 atoms, 18 k-points, 32-point k-mesh for the density and further k-points of its own for the field's response): 2.1 min on 16 vCPUs (Intel Xeon).", "Together these used 7.4 vCPU-hours."]}}